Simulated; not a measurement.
{"material": "amorphous Si₅₉Mg₄₁ oxide", "family": "silicate glasses and oxynitrides", "design": {"base": "Si", "second": "Mg", "second_percent": 41, "third": null, "third_percent": 0, "fourth": null, "fourth_percent": 0, "nitrogen": 0}, "nominal_atomic_percent": {"Mg": 15.83, "O": 61.39, "Si": 22.78}, "method": "One cell of this glass, which learned potentials quenched from the melt and DFT then relaxed. One cell's values scatter about the glass's. Springs kept the hot anions from pairing. So fast a quench leaves more disorder than a real glass has, and the composition may really crystallise or unmix. VASP then calculated the cells in r²SCAN+rVV10 at one k-point, without spin. A learned potential proposes how the ions follow a strain or a field, and directions in which it slides are pinned. That can leave one cell's modulus a fifth too high. The moduli are Voigt's averages, an upper bound. Neighbours are counted within 1.32 times the cation's usual distance to its three nearest anions, and their means are over the cations. The mean bond length averages each kind of bond's median. The formation energy is from the elements' crystals and molecules, with no correction. The electrons' responses are plain r²SCAN's. The spectrum is of independent electrons on a finer mesh, with the empty bands raised by HSE06's shift. Tauc's line is fitted where α is 30,000 to 200,000 per cm, and no gap is given where it ends well below the cells' lowest transitions. The index is at 633 nm, from ε∞ in a finite field, with that spectrum's dispersion.", "check_against_measurements": {"summary": "Against measurements on dense films and bulk glasses of oxides and oxynitrides, this method's mean error, and its root-mean-square error in a change, were: density 1% low and 5% (45 cases); Young's modulus 18% low and 21% (29 cases); index 1% high and 3% (34 cases); dielectric constant κ 3% low and 37% (76 cases); Tauc gap 13% low and 23% (31 cases, and 1 with no value). Over amorphous materials of all sorts, they were 1% high and 2% for 50 bond lengths, and 1% high and 13% for 53 coordination numbers. No formation energy or thermal conductivity was compared.", "properties": {"density": {"bar": "met", "least_change_taken_as_resolved": "12%"}, "Young's modulus": {"bar": "missed, with an error in a change of 21% (23% among films), against a bar of 11% and 64% for predicting no change", "least_change_taken_as_resolved": "26%"}, "refractive index": {"bar": "missed, with an error in a change of 4.1% among films, against a bar of 3.5% and 19% for predicting no change", "least_change_taken_as_resolved": "7%"}, "dielectric constant κ": {"bar": "missed, with an error in a change of 37% (45% among films), against a bar of 15% and 90% for predicting no change", "least_change_taken_as_resolved": "45%"}, "Tauc gap": {"bar": "missed, with an error in a change of 23%, against a bar of 9% and 39% for predicting no change", "least_change_taken_as_resolved": "26%"}, "mean bond length": {"bar": "missed, with an error in a change of 2.7% among films, against a bar of 2% and 22% for predicting no change", "least_change_taken_as_resolved": "4%"}, "mean coordination number": {"bar": "missed, with an error in a change of 13% (15% among films), against a bar of 10% and 69% for predicting no change", "least_change_taken_as_resolved": "17%"}}}, "atoms_in_the_cell": {"Mg": 16, "O": 62, "Si": 23}, "density_g_per_cm3": 2.721, "youngs_modulus_gpa": 91.99, "mean_coordination": 4.359, "mean_bond_length_angstrom": 1.812, "formation_energy_ev_per_atom": -2.99, "static_dielectric_constant": 6.405, "refractive_index": 1.576, "tauc_gap_ev": 5.898, "bulk_modulus_gpa": 67.344, "shear_modulus_gpa": 36.15, "electronic_dielectric_constant": 2.453, "hse06_gap_between_levels_at_gamma_ev": 5.653, "failures": [], "structure_from_the_learned_potential": {"cubic_cell_side_angstrom": 10.751, "positions_angstrom": {"Mg": [[4.39, 3.06, 0.508], [10.693, 5.51, 4.859], [7.63, 6.921, 8.586], [9.697, 0.998, 4.892], [5.48, 3.561, 3.997], [3.677, 1.606, 2.887], [10.0, 2.06, 7.806], [1.307, 6.949, 1.728], [6.53, 7.28, 3.198], [4.201, 5.625, 1.787], [2.084, 3.857, 7.801], [0.01, 8.11, 9.543], [7.389, 2.657, 9.834], [7.797, 5.504, 5.814], [9.908, 4.644, 10.607], [3.949, 9.032, 2.658]], "O": [[5.341, 2.428, 2.258], [1.325, 2.053, 7.654], [7.317, 7.256, 4.983], [0.208, 8.336, 0.69], [10.304, 9.533, 2.993], [0.957, 9.225, 5.164], [9.692, 5.739, 6.591], [6.86, 8.246, 7.45], [7.958, 4.553, 10.362], [8.671, 1.239, 9.212], [10.389, 1.85, 3.325], [7.66, 5.786, 1.967], [3.937, 6.15, 8.38], [9.613, 4.06, 1.873], [3.245, 7.112, 1.034], [9.299, 10.357, 0.618], [6.615, 3.96, 5.574], [2.306, 7.895, 9.424], [3.063, 4.156, 1.481], [7.132, 0.599, 3.121], [3.907, 1.385, 7.969], [2.382, 10.398, 7.025], [4.634, 7.812, 3.999], [3.431, 3.088, 4.188], [6.492, 2.234, 7.597], [10.246, 4.002, 8.616], [7.455, 3.254, 3.032], [10.207, 0.354, 6.776], [0.36, 8.75, 7.604], [5.515, 5.047, 0.529], [6.565, 9.763, 5.166], [0.967, 4.108, 3.405], [2.907, 5.713, 3.916], [5.977, 1.6, 5.134], [8.907, 5.056, 4.218], [4.363, 3.848, 7.519], [5.37, 5.492, 3.431], [4.603, 5.913, 5.946], [9.644, 6.531, 9.093], [7.157, 7.105, 10.518], [7.058, 9.807, 10.256], [7.527, 1.768, 0.758], [4.553, 10.722, 3.58], [2.029, 0.321, 9.531], [8.889, 9.044, 6.118], [3.254, 1.42, 0.995], [0.288, 7.017, 3.641], [4.923, 8.278, 10.0], [5.432, 2.665, 9.745], [2.571, 7.769, 6.772], [9.239, 9.523, 8.882], [8.595, 2.182, 6.038], [0.9, 5.421, 0.446], [1.009, 0.093, 1.192], [3.24, 9.631, 0.584], [1.62, 4.44, 5.823], [2.491, 3.695, 9.749], [5.962, 8.465, 1.694], [1.265, 5.87, 8.088], [6.563, 5.509, 7.755], [2.045, 8.658, 2.839], [0.821, 2.898, 0.996]], "Si": [[5.018, 5.371, 7.404], [1.859, 4.083, 0.407], [4.344, 6.323, 4.429], [3.438, 8.183, 10.617], [6.003, 0.203, 4.254], [7.002, 5.551, 0.427], [5.009, 2.509, 8.233], [7.026, 2.494, 6.071], [9.75, 9.686, 7.307], [1.634, 9.074, 6.593], [2.549, 6.89, 8.131], [0.715, 8.567, 3.705], [2.362, 0.908, 8.048], [2.304, 4.218, 4.384], [8.488, 10.584, 9.996], [2.371, 0.274, 0.361], [6.903, 1.928, 2.169], [0.091, 3.073, 2.448], [8.39, 4.559, 2.829], [6.286, 8.516, 0.121], [7.311, 8.541, 5.97], [10.352, 5.513, 8.025], [10.579, 9.759, 1.39]]}}, "structure_relaxed_by_dft": {"cubic_cell_side_angstrom": 10.735, "positions_angstrom": {"Mg": [[4.391, 3.072, 0.502], [10.673, 5.505, 4.858], [7.641, 6.911, 8.575], [9.713, 0.986, 4.894], [5.475, 3.555, 3.985], [3.66, 1.613, 2.874], [10.006, 2.061, 7.803], [1.299, 6.934, 1.73], [6.512, 7.27, 3.2], [4.189, 5.621, 1.79], [2.104, 3.852, 7.777], [0.014, 8.096, 9.543], [7.4, 2.667, 9.811], [7.791, 5.501, 5.804], [9.897, 4.644, 10.591], [3.94, 9.022, 2.657]], "O": [[5.332, 2.423, 2.244], [1.345, 2.058, 7.632], [7.303, 7.248, 4.981], [0.208, 8.33, 0.699], [10.291, 9.534, 3.004], [0.952, 9.217, 5.162], [9.674, 5.734, 6.587], [6.853, 8.235, 7.455], [7.952, 4.554, 10.346], [8.666, 1.243, 9.192], [10.371, 1.838, 3.311], [7.641, 5.779, 1.969], [3.932, 6.125, 8.371], [9.6, 4.058, 1.863], [3.231, 7.097, 1.032], [9.277, 10.351, 0.631], [6.609, 3.963, 5.562], [2.296, 7.883, 9.403], [3.054, 4.151, 1.484], [7.106, 0.582, 3.098], [3.921, 1.358, 7.982], [2.39, 10.369, 7.018], [4.622, 7.811, 4.003], [3.437, 3.092, 4.181], [6.493, 2.217, 7.573], [10.221, 3.986, 8.611], [7.443, 3.243, 3.022], [10.212, 0.356, 6.783], [0.353, 8.727, 7.599], [5.5, 5.046, 0.532], [6.538, 9.752, 5.163], [0.963, 4.097, 3.4], [2.892, 5.714, 3.913], [5.971, 1.607, 5.106], [8.895, 5.047, 4.215], [4.367, 3.827, 7.5], [5.357, 5.486, 3.429], [4.598, 5.895, 5.941], [9.637, 6.518, 9.093], [7.143, 7.099, 10.5], [7.034, 9.805, 10.249], [7.531, 1.764, 0.744], [4.526, 10.712, 3.571], [2.002, 0.313, 9.514], [8.866, 9.053, 6.11], [3.256, 1.428, 0.976], [0.274, 7.005, 3.638], [4.906, 8.267, 9.972], [5.448, 2.672, 9.734], [2.561, 7.737, 6.752], [9.222, 9.506, 8.886], [8.595, 2.175, 6.008], [0.901, 5.421, 0.433], [1.007, 0.106, 1.203], [3.223, 9.615, 0.585], [1.614, 4.435, 5.821], [2.505, 3.695, 9.724], [5.925, 8.441, 1.688], [1.264, 5.844, 8.077], [6.568, 5.494, 7.755], [2.041, 8.642, 2.838], [0.817, 2.896, 0.976]], "Si": [[5.021, 5.353, 7.396], [1.86, 4.082, 0.396], [4.331, 6.32, 4.431], [3.424, 8.169, 10.598], [5.98, 0.201, 4.241], [6.99, 5.549, 0.428], [5.017, 2.493, 8.225], [7.027, 2.491, 6.048], [9.73, 9.676, 7.311], [1.63, 9.051, 6.588], [2.544, 6.868, 8.119], [0.71, 8.554, 3.705], [2.367, 0.899, 8.036], [2.299, 4.214, 4.379], [8.467, 10.581, 9.991], [2.363, 0.278, 0.358], [6.894, 1.918, 2.154], [0.092, 3.064, 2.434], [8.378, 4.55, 2.825], [6.266, 8.506, 0.115], [7.291, 8.536, 5.967], [10.337, 5.497, 8.02], [10.56, 9.756, 1.397]]}}, "run_times": ["melt and quench on the learned potential PET-MAD-S 1.6, 6 runs (101 atoms): 4,513 to 4,778 s each on 4 vCPUs (AMD EPYC).", "r²SCAN+rVV10 relaxation in VASP, 6 runs (101 atoms): 191 to 428 s each on 16 vCPUs (AMD EPYC, Intel Xeon).", "r²SCAN response to a field in VASP, 4 runs (101 atoms): 885 to 1,220 s each on 16 vCPUs (AMD EPYC).", "r²SCAN+rVV10 force constants in VASP, 4 runs (101 atoms): 427 to 846 s each on 16 vCPUs (AMD EPYC, Intel Xeon).", "r²SCAN+rVV10 elastic constants in VASP, 6 runs (101 atoms): 568 to 738 s each on 16 vCPUs (AMD EPYC, Intel Xeon).", "HSE06 levels in VASP, 4 runs (101 atoms): 90 to 158 s each on 16 vCPUs (AMD EPYC, Intel Xeon).", "r²SCAN optical spectrum in VASP, 4 runs (101 atoms): 460 to 612 s each on 16 vCPUs (AMD EPYC, Intel Xeon).", "r²SCAN response to a field in VASP (again, by damped steps, as the Born charges had missed their sum rule) (101 atoms): 1,626 s on 16 vCPUs (AMD EPYC)."]}